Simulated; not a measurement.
{"formula": "V2W3Mo4", "space_group": "P-3m1", "property": "optical response and colour of a metal", "method": {"name": "r²SCAN", "program": "dft", "known_error": "In our tests on 21 metals, its reflectance near 633 nm missed the measured one by 4 percentage points in the median, but by 19 to 28 in copper, TiN and AuAl₂, and in an earlier test by 38 in VN."}, "notes": ["The spectrum is that of independent particles, without local fields or spin–orbit coupling. The free electrons' damping isn't calculated, but taken as 0.1 eV. The transitions between bands are smeared by 0.1 eV, and their lifetimes, which would smooth peaks and dips, are left out.", "A reflectance is a flat surface's at normal incidence, and the colour is that of its mirror reflection in daylight. They and ε are means over polarisations. The film is free-standing and has that mean ε, and the sunlight is AM1.5G. The sphere is far smaller than the wavelength, and a value for a range is a mean over photon energy.", "The lowest plasmon is taken as the first energy at which ε₁ rises through zero with an ε₂ under 2, or under 5 if that zero is sharp. The strongest peak of energy loss can lie far higher. Over 8 eV ε₁ often grazes zero, so the plasmon can be many eV wide, and another zero could have counted. Its energy hasn't been tested against measurement."], "values": {"unscreened_plasma_energy_of_free_electrons_eV": 6.62, "least_unscreened_plasma_energy_over_polarisations_eV": 6.43, "polarisation_of_plasmon_and_onset": "none, as they are those of the mean ε", "lowest_plasmon_eV": 10.99, "interband_onset_eV": null, "reflectance_percent": {"450 nm": 56, "550 nm": 56, "633 nm": 58, "650 nm": 59}, "permittivity_at_633_nm": {"ε1": -0.68, "ε2": 26}, "interband_ε2": {"0.5 eV": 38, "0.75 eV": 28, "1 eV": 39, "1.25 eV": 37, "1.5 eV": 34, "2 eV": 25, "3 eV": 21, "5 eV": 22}, "plasmonic_quality_−ε1/ε2_at_633_nm": 0.03, "colour_CIELAB": {"L*": 80, "a*": 1, "b*": 0, "C*": 2}, "sunlight_absorbed_by_an_opaque_piece_percent": 36, "daylight_through_a_10_nm_film_percent": 17, "width_of_hyperbolic_range_eV": 0.0, "absorption_of_a_small_sphere_in_water_um2_per_um3": {"400 to 700 nm": 10, "700 to 1350 nm": 4.0}, "mean_interband_ε2_from_800_to_2500_nm": 35}, "structure": {"cell": {"a": 4.408, "c": 8.125}, "sites": [["V", "2d", "1/3", "2/3", 0.2208], ["W", "1a", 0, 0, 0], ["W", "2d", "1/3", "2/3", 0.5581], ["Mo", "2c", 0, 0, 0.3328], ["Mo", "2d", "1/3", "2/3", 0.8891]], "relaxed_in": "r²SCAN", "starting_structure": "a guess, made by putting other elements into another crystal's structure, and relaxing or resizing it with learned potentials"}, "ground_state": {"method": "r²SCAN", "program": "dft", "energy_above_hull_meV_per_atom": 0, "magnetic_order": "none"}, "notes_on_the_results": {"notes": ["The free electrons' plasma energy is 6.62 eV (6.7 across c and 6.4 along c). The mean ε₁ first rises through zero at 2.03 eV, but with an ε₂ of 26 that is too damped to count as a plasmon. The lowest zero that is sharp, or has little loss, is the plasmon at 10.99 eV.", "Up to 8 eV, the mean ε₂ of the transitions between bands has local peaks of 39 at 1.1 eV and 26 at 4.7 eV. It is already over 1 at 0.3 eV, the lowest energy that is looked at, so no onset is given. A clear window, in which it stays under 1 just above the plasmon, is looked for only where the plasmon lies under 5 eV.", "The absorption of a small sphere of it in water has no strong, clear peak between 0.5 and 5 eV, but rises to 21 μm² per μm³ by 5 eV. The sphere's plasmon needs ε₁ near −3.5 and a small ε₂.", "From 2.76 eV to 2.88 eV, ε₁ is negative for one polarisation and positive for another. But to count as hyperbolic it has to be larger in size than ε₂ in both, and no such range is 0.05 eV wide. Within that stretch it comes nearest at 2.80 eV, where ε is −0.22 + 23i across c and 0.98 + 23i along c."]}, "run_times": {"this_property": ["r²SCAN single point with independent-particle optics (9 atoms, 576 k-points, 87 empty bands, k·p interpolation between the k-points): 32 min on 4 vCPUs (AMD EPYC)."]}}